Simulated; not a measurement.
{"formula": "RhSe", "space_group": "Cmcm", "property": "orbital make-up of the electronic states", "method": {"name": "r²SCAN+rVV10, with Löwdin's projections of the states", "program": "our DFT code", "known_error": "In our tests on 61 crystals, our DFT code and VASP agreed within 0.05 eV on a centre and 1 point on a share nine times in ten, but another choice of orbitals often changes a share by 10 to 60% of itself, and typically moves a centre by 0.1 eV, or by 0.3 for an early metal's d and 0.7 for a metal's p."}, "notes": ["Our DFT code projects the states on free atoms' orbitals, made orthogonal by Löwdin's method, and our own script averages over energy, so counts and shares are approximate.", "A shell's centre is the mean energy of the middle 80% of its filled states, over all its element's atoms, and its marks are the means around their 10% and 90% points. Its count includes its share of the bonds, so a formally empty shell has one too.", "Energies are from the Fermi level, and states are counted down to −12 eV, or −17 for Se 4p. A shell may have gaps between its marks, so its centre is a mean and needn't be a level. Weight in a distant band can pull a mark far out, and the centre too.", "Densities of states are of both spins, and are converged to about 5%, except beside narrow peaks and in dips. Those at the Fermi level are averaged over about 0.1 eV, so beside a steep edge they take in its tail.", "The rest of the states lies in shells that aren't named, such as most elements' outer s, or in no orbital, as between the atoms. Most metals' empty p shells aren't projected on, so their neighbours' counts and shares take in part of that weight.", "These states are calculated without spin–orbit coupling, which would split Se 4p."], "caution": "The crystal's structure or ground state is in some doubt; see the notes after the results.", "values": {"filled_shells": {"Rh 4d": {"electrons_per_atom": 8.1, "centre_eV": -3.42, "lower_mark_eV": -6.0, "upper_mark_eV": -1.4}, "Se 4p": {"electrons_per_atom": 4.2, "centre_eV": -5.0, "lower_mark_eV": -6.7, "upper_mark_eV": -1.5}}, "states_at_the_fermi_level_per_eV_per_atom": 0.88, "mean_states_per_eV_per_atom_in_ranges_from_the_fermi_level": {"−1.5 to 0 eV": 0.43, "−0.3 to 0 eV": 0.69, "0 to 0.3 eV": 0.8, "0 to 1.5 eV": 0.93}, "shares_at_the_fermi_level_percent": {"Rh 4d": 53, "Se 4p": 39, "the rest": 8}, "states_at_the_fermi_level_per_eV_per_atom_of_its_element": {"Rh 4d": 0.94, "Se 4p": 0.68}}, "structure": {"cell": {"a": 3.906, "b": 11.295, "c": 3.847}, "sites": [["Rh", "4c", 0, 0.246, 0.25], ["Se", "4c", 0, 0.6185, 0.25]], "relaxed_in": "r²SCAN+rVV10", "starting_structure": "a calculated one from the Alexandria database"}, "ground_state": {"method": "r²SCAN+rVV10", "program": "our DFT code", "energy_above_hull_meV_per_atom": 181, "magnetic_order": "none"}, "notes_on_the_results": {"notes": ["Within 1.5 eV of the Fermi level the density of states, per eV and atom and averaged over about 0.1 eV, is highest (1.51) at +0.45 eV. It stays above half of that from +0.18 to +1.23 eV. Within 1.5 eV of the Fermi level it is lowest (0.29) at −0.70 eV.", "The remaining notes are on the crystal's structure and ground state.", "Another structure of this formula, one from Alexandria in space group R3m, lies 119 meV per atom below the crystal.", "Another structure of this formula, one from the Materials Project in space group P6_3/mmc, lies 56 meV per atom below the crystal."]}, "run_times": {"this_property": ["Our DFT code, r²SCAN+rVV10 single point with density of states (4 atoms, 900 k-points, 5,508-point k-mesh for the density of states): 9 s on 16 vCPUs (AMD EPYC)."]}}